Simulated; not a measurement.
{"formula": "BaTiO3", "space_group": "C222_1", "property": "point defect", "of": {"defect": "Al on Ti's site", "site": ["Ti", "4a", 0.0271, 0, 0]}, "method": {"name": "HSE06 supercell at one k-point, with the atoms held where r²SCAN left them after a search in PBEsol, and corrected for its size", "program": "VASP 6.6.1, with our DFT code for the band gap and the permittivities, and pydefect 0.10.1 for the correction"}, "notes": ["This Al has no valence electron left to give once the defect's charge is −1, so at +1 the further holes are on the host's atoms. Only the nearest neighbours are listed, so longer bonds may be left out.", "In such a compound of Ti, HSE06's gap may be too wide as well as too narrow, and the levels' depths err with it.", "The remaining notes are on the crystal's structure and ground state.", "The crystal lies 6 meV per atom above another structure of this formula, a measured one (COD 9016624) in space group R3m.", "A real form can lie above another if it is made at high pressure or temperature. DFT can also misrank two forms, as r²SCAN puts rutile above anatase, and hcp Co above bcc.", "The gap in r²SCAN is typically 20 to 30% too narrow, by our tests."], "caution": "Some of these results are doubtful; see the notes after them.", "values": {"host_band_gap_eV": 3.6, "stable_charges": [1, -1], "transition_levels": [{"charges": "+1/-1", "above_valence_band_eV": 0.68, "below_conduction_band_eV": 2.92}]}, "structure": {"cell": {"a": 5.764, "b": 9.914, "c": 13.987}, "sites": [["Ba", "4b", 0, 0.0009, 0.25], ["Ba", "8c", 0.0146, 0.3343, 0.0966], ["Ti", "4a", 0.0271, 0, 0], ["Ti", "8c", 0.0237, 0.3314, 0.8461], ["O", "4b", 0, 0.5208, 0.25], ["O", "8c", 0.0004, 0.1644, 0.9196], ["O", "8c", 0.2244, 0.2557, 0.7532], ["O", "8c", 0.2473, 0.0822, 0.0806], ["O", "8c", 0.2489, 0.0844, 0.4191]], "relaxed_in": "r²SCAN", "starting_structure": "a calculated one from the Materials Project"}, "ground_state": {"method": "r²SCAN", "program": "our DFT code", "energy_above_hull_meV_per_atom": 6, "magnetic_order": "none"}, "notes_on_the_results": {"notes": ["Charges from +1 to −1 were calculated, in a supercell of 90 atoms whose images lie 9.9 Å apart. There, at one mean-value k-point, away from Γ, VASP relaxed ten defect structures with PBEsol, and then, with r²SCAN, the best at each charge that the defect held. A relaxation stops, often at its first step in the second functional, once it is predicted to gain under 4 meV more in the first or 8 meV in the second, and that gain is counted. One that runs out of steps may have up to 50 meV left. The size correction (after Kumagai and Oba) uses a static permittivity taken as 29 to over 200 by axis. In our DFT code's perturbation theory with r²SCAN a polar vibration is too near zero in frequency to fix the permittivity, and that vibration is taken as real and very soft. Of two sites it is on the one that is lowest at a charge of −1, by 0.13 eV in PBEsol. Its other charges were started only there, and on another site its levels may differ.", "VASP then ran HSE06 on three of the defect's structures and on the perfect cell, with the atoms held. Those are the states that were stable in r²SCAN or might become so, and the hybrid hasn't tested any other charge. The valence-band top is the perfect cell's highest level, moved by r²SCAN's step from its k-point to the true top, and the gap of 3.6 eV is HSE06's by our DFT code.", "As the Fermi level rises through the gap, the defect's charge goes from +1 to −1. (+1/−1) lies 0.68 eV above the valence-band top and 2.92 eV below the conduction-band bottom. It takes more than one electron at once (negative U), and there the charge 0 lies 0.33 eV higher.", "Counting from the valence-band top, the study from r²SCAN's energies, in the same gap, has (+1/−1) at 0.53 eV.", "At a charge of −1, it has 6 O at 1.96 to 1.99 Å, where Ti had 6 O at 1.88 to 2.12 Å. At a charge of +1, it has 6 O at 1.82 to 1.99 Å, where Ti had 6 O at 1.88 to 2.12 Å, and lies 0.4 Å off the site, and two O have formed a bond of 1.56 Å.", "At a charge of +1, HSE06 leaves a force of 0.7 eV/Å, net of any in the perfect cell, on an atom, so that state might gain up to some tenths of an eV by relaxing."], "on_the_method": {"known_error": "Only two deep acceptors' levels were checked, which were 0.06 and 0.13 eV deeper than measured."}}, "run_times": {"this_property": ["Our DFT code, r²SCAN single point (30 atoms, 24 k-points): 22 s on 4 vCPUs (AMD EPYC).", "Our DFT code, HSE06 single point (30 atoms, 32 k-points): 3.1 min on 16 vCPUs (AMD EPYC).", "Our DFT code, r²SCAN single point with band energies (30 atoms, 75 k-points, bands at 4 k-points): 14 s on 16 vCPUs (AMD EPYC).", "Our DFT code, r²SCAN DFPT Γ-point phonons, permittivity and Born charges with their ground state (30 atoms, 48 k-points, further k-points of its own for the field's response): 2.5 min on 16 vCPUs (AMD EPYC).", "Our DFT code, r²SCAN DFPT Γ-point phonons with their ground state (30 atoms, 192 k-points): 8.7 min on 16 vCPUs (AMD EPYC).", "pydefect, finite-size charge corrections, 19 runs: 2 to 6 s each on 4 vCPUs (Intel Xeon), summing to 58 s.", "Its runs, timed or not, include those on the perfect crystal, and the semilocal search for the defect's structures."]}}